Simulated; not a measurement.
{"formula": "W7Mo", "space_group": "Im-3m", "property": "lattice thermal conductivity", "of": {"temperature_K": 300}, "method": {"name": "the phonons' Boltzmann equation with three-phonon, four-phonon and isotope scattering but none by electrons, and wave-like tunnelling between branches, on forces from r²SCAN", "program": "The DFT code, phono3py 4.13 and FourPhonon 1.3, with our own scripts for the force constants", "known_error": "In our test on six metals, against the lattice's part in published calculations that have the electrons' scattering, three came within 15% and three were about 2 to 4 times too high, and four carbides and nitrides that we checked for their high values were 4 to 9 times too high."}, "notes": ["The conductivity is the ordered model's. Scattering by disorder is left out, so the disordered alloy's may be several times lower, above all where it mixes unlike masses.", "The conductivity is a mean over directions, for the perfect lattice as it is at 0 K, whether or not that survives to this temperature.", "The force constants were fitted to the forces in 62 randomly displaced supercells, without the long-range forces of Born charges, which need a gap.", "In r²SCAN the crystal has no gap, or one of under 0.1 eV. Heat that electrons carry, which is most of a good metal's, is left out, and so is their scattering of phonons. In our test, InAs, InSb and black phosphorus, whose calculated gaps are under 0.1 eV, came within 13% of their measured conductivities. Cu, TiC and θ-TaN came within 15% of the lattice's part in published calculations that have that scattering, but W was 4 times as high. Al was about 2 to 3.5 times as high as published even without it. TiN, HfN, TaC and NbC, which were checked for their high values, were 4 to 9 times as high as published lattice parts.", "The strongest bonds set the cubic forces' share, which says little of a loosely held atom.", "The carriers' medians are weighted by the heat that each mode carries, and that of the free path needn't be the product of the other two. These medians follow whichever modes still carry the heat, so more scattering can raise them.", "Branches are counted from the lowest at each wavevector.", "The phonons' mesh has 1,331 wavevectors, and a listed mode's share of the heat is that of all its equivalent wavevectors together. The modes nearest Γ also stand for the longer waves that the mesh misses, so their shares, and those of the lowest frequencies, depend on the mesh.", "Tunnelling between branches is in the conductivity, and is left out of the shares of the heat and of the medians. Tunnelling isn't calculated again for any figure in grains, with one isotope or without four-phonon scattering.", "The grains' walls are taken to scatter every phonon.", "This cell is nearly made up of copies of a smaller one, whose branches it folds together, so tunnelling's share isn't settled. In our test, on structures that a learned potential relaxed and with its forces, practically pure MgO, Si and AlN in cells of 16 to 64 atoms got 11 to 25% less conductivity than in their own cells, and up to 22% of it counted as tunnelling, against under 1%.", "The heat capacity and the diffusivity too are the vibrations' alone.", "The supercells' electrons are smeared by 0.2 eV, which weakens any anomaly that comes from the Fermi surface.", "Wavevectors q are in the reciprocal axes of the conventional cell.", "The values leave out spin–orbit coupling."], "caution": "Some of these results are doubtful; see the notes after them.", "values": {"conductivity_W_per_m_K": 65, "isotopically_pure_conductivity_W_per_m_K": 79, "conductivity_in_100_nm_grains_W_per_m_K": 29, "lattice_thermal_diffusivity_mm2_per_s": 26, "isochoric_heat_capacity_MJ_per_m3_K": 2.46, "heat_carriers": {"median_free_path_nm": 110, "median_speed_km_per_s": 2.6, "median_lifetime_ps": 49, "percent_of_heat_capacity_that_carries_half_the_heat": 6.4}, "frequency_below_which_heat_is_carried_cm-1": {"50%": 121, "90%": 170}, "percent_of_heat_by_frequency_cm-1": {"0 to 20": 1, "20 to 40": 8, "40 to 60": 5, "60 to 80": 9, "80 to 100": 11, "100 to 120": 14, "120 to 140": 19, "140 to 160": 16, "160 to 180": 11, "180 to 200": 5, "over 200": 1}, "percent_of_heat_by_branch": {"1": 15, "2": 15, "3": 26, "4": 6, "5": 4, "6": 7, "7 to 24": 27}, "modes_that_carry_the_most_heat": [{"branch": 3, "at": "q = (1/11, 1/11, 0)", "equivalent_wavevectors": 12, "frequency_cm-1": 36, "speed_km_per_s": 5.3, "lifetime_ps": 180, "percent_of_heat": 4.1}, {"branch": 3, "at": "q = (4/11, 3/11, 1/11)", "equivalent_wavevectors": 48, "frequency_cm-1": 121, "speed_km_per_s": 4.1, "lifetime_ps": 69, "percent_of_heat": 2.5}, {"branch": 3, "at": "q = (3/11, 2/11, 1/11)", "equivalent_wavevectors": 48, "frequency_cm-1": 92, "speed_km_per_s": 4.7, "lifetime_ps": 42, "percent_of_heat": 2.2}, {"branch": 3, "at": "q = (2/11, 1/11, 1/11)", "equivalent_wavevectors": 24, "frequency_cm-1": 62, "speed_km_per_s": 5.1, "lifetime_ps": 63, "percent_of_heat": 2.1}, {"branch": 3, "at": "q = (5/11, 2/11, 1/11)", "equivalent_wavevectors": 48, "frequency_cm-1": 129, "speed_km_per_s": 3.7, "lifetime_ps": 62, "percent_of_heat": 1.9}, {"branch": 2, "at": "q = (1/11, 1/11, 0)", "equivalent_wavevectors": 12, "frequency_cm-1": 21, "speed_km_per_s": 3.1, "lifetime_ps": 190, "percent_of_heat": 1.5}, {"branch": 1, "at": "q = (1/11, 1/11, 0)", "equivalent_wavevectors": 12, "frequency_cm-1": 20, "speed_km_per_s": 2.9, "lifetime_ps": 220, "percent_of_heat": 1.5}, {"branch": 3, "at": "q = (4/11, 2/11, 0)", "equivalent_wavevectors": 24, "frequency_cm-1": 109, "speed_km_per_s": 4.5, "lifetime_ps": 58, "percent_of_heat": 1.3}], "heat_capacity_weighted_anharmonic_linewidth_percent_of_frequency": 0.089, "cubic_forces_at_classical_thermal_displacements_percent_of_harmonic": 8, "four_phonon_percent_of_heat_carrying_phonons_scattering": 8, "tunnelling_percent_of_conductivity": null}, "structure": {"cell": {"a": 6.336}, "sites": [["W", "6b", 0, 0.5, 0.5], ["W", "8c", 0.25, 0.25, 0.25], ["Mo", "2a", 0, 0, 0]], "relaxed_in": "r²SCAN", "starting_structure": "an ordered model of a disordered alloy, made by putting other elements into a structure from the Materials Project or the Crystallography Open Database and relaxing it with the learned potential PET-OMat"}, "ground_state": {"method": "r²SCAN", "program": "dft", "energy_above_hull_meV_per_atom": 8, "magnetic_order": "none"}, "notes_on_the_results": {"notes": ["Its phonons live so long that scattering by electrons, which is left out, may well dominate. So the conductivity may be several times too high, and fall too fast with temperature.", "The conductivity would be 11% higher without four-phonon scattering, and 6% lower in the relaxation-time approximation.", "Our own correction for the longest sound waves, which phono3py's mesh samples poorly, gives 4% of the conductivity.", "A separate calculation of its harmonic spectrum, by frozen waves, found no imaginary mode at its own wavevectors.", "The remaining notes are on the crystal's structure and ground state.", "The crystal lies 8 meV per atom above another structure of this formula, one from Alexandria in space group R-3m."]}, "run_times": {"this_property": ["Drawing of randomly displaced supercells: 1 s on 4 vCPUs (Intel Xeon).", "r²SCAN single point, 66 runs: from 12 s (24 atoms, 45 k-points) to 90 s (40 atoms, 96 k-points) on 16 vCPUs (AMD EPYC), summing to 32 min.", "phono3py and FourPhonon, phonon Boltzmann transport with three-phonon scattering and randomly sampled four-phonon processes, after a fit of force constants to given forces (8 atoms, 1,331 three-phonon q-points): 2.1 min on 16 vCPUs (Intel Xeon).", "Together these used 9.2 vCPU-hours."]}}